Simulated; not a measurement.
{"material": "amorphous Sb₄₅Se₅₅", "family": "infrared chalcogenide glasses", "design": {"base": "Sb", "second": "Se", "second_percent": 55, "third": null, "third_percent": 0, "fourth": null, "fourth_percent": 0}, "nominal_atomic_percent": {"Sb": 45.0, "Se": 55.0}, "method": "One cell of this glass, which learned potentials quenched from the melt and DFT then relaxed. One cell's values scatter about the glass's. The melts were cooled under a load, which was chosen to bring six trial glasses near their measured densities. So fast a quench leaves more disorder than a real glass has, and the composition may really crystallise or unmix. VASP then calculated the cells in r²SCAN+rVV10 at one k-point, without spin. A cell counts as relaxed if no force is over 0.15 eV/Å. A learned potential proposes how the ions follow a strain or a field, and directions in which it slides are pinned. That can leave one cell's modulus a fifth too high. The moduli are Voigt's averages, an upper bound. Neighbours are counted within 0.4 Å of the sum of their covalent radii but not across four-membered rings, and their means are over the atoms. The mean bond length averages each kind of bond's median. The formation energy is from the elements' crystals and molecules, whose runs had their own cutoff and k-meshes, with no correction. The electrons' responses are plain r²SCAN's. The spectrum is of independent electrons on a finer mesh, with the empty bands raised by HSE06's shift. Tauc's line is fitted where α is 100,000 to 400,000 per cm. The index is at 1550 nm, from that spectrum alone. The index leaves out the defects' absorption, below the Tauc gap or under 0.25 eV in r²SCAN. A nearly gapless cell's index can be a fifth from the others'.", "check_against_measurements": {"summary": "Against measurements on chalcogenide films and glasses, this method's mean error, and its root-mean-square error in a change, were: density 3% low and 4% (32 cases, and 1 with no value); Young's modulus 14% low and 20% (32 cases); index 7% high and 11% (18 cases); dielectric constant κ 4% high and 24% (8 cases, and 2 with no value); Tauc gap 22% low and 29% (27 cases). Over amorphous materials of all sorts, they were 1% high and 2% for 50 bond lengths, and 1% high and 13% for 53 coordination numbers. Between like materials the Tauc gap did no better than predicting no change. There were too few cases to judge dielectric constant κ. No formation energy or thermal conductivity was compared.", "properties": {"density": {"bar": "met", "least_change_taken_as_resolved": "10%"}, "Young's modulus": {"bar": "missed, with an error in a change of 20%, against a bar of 13% and 44% for predicting no change", "least_change_taken_as_resolved": "22%"}, "refractive index": {"bar": "missed, with an error in a change of 11%, against a bar of 3.5% and 22% for predicting no change", "least_change_taken_as_resolved": "13%"}, "mean bond length": {"bar": "missed, with an error in a change of 2.7% among films, against a bar of 2% and 22% for predicting no change", "least_change_taken_as_resolved": "4%"}, "mean coordination number": {"bar": "missed, with an error in a change of 13% (15% among films), against a bar of 10% and 69% for predicting no change", "least_change_taken_as_resolved": "17%"}}, "failed": {"Tauc gap, between like materials": "an error in a change of 29%, against a bar of 9% and 24% for predicting no change"}}, "atoms_in_the_cell": {"Sb": 44, "Se": 54}, "density_g_per_cm3": 5.249, "youngs_modulus_gpa": 18.524, "mean_coordination": 2.531, "mean_bond_length_angstrom": 2.663, "formation_energy_ev_per_atom": -0.162, "static_dielectric_constant": 25.651, "refractive_index": 3.459, "tauc_gap_ev": 1.181, "bulk_modulus_gpa": 15.788, "shear_modulus_gpa": 7.1, "electronic_dielectric_constant": 11.213, "hse06_gap_between_levels_at_gamma_ev": 1.224, "failures": [], "structure_from_the_learned_potential": {"cubic_cell_side_angstrom": 14.439, "positions_angstrom": {"Sb": [[6.719, 8.113, 1.966], [2.945, 0.731, 12.922], [6.712, 7.685, 13.547], [0.188, 1.811, 10.505], [1.44, 13.38, 1.671], [5.317, 6.39, 9.033], [10.724, 13.887, 11.067], [0.568, 12.301, 11.766], [12.089, 11.737, 1.844], [5.175, 0.551, 0.388], [3.043, 7.65, 6.474], [3.746, 5.431, 11.978], [10.01, 12.553, 7.39], [6.456, 5.776, 4.581], [5.566, 1.169, 4.224], [4.776, 11.458, 7.297], [5.816, 11.951, 0.025], [7.614, 2.05, 1.681], [11.3, 9.115, 4.831], [0.412, 5.451, 4.002], [9.685, 6.541, 8.62], [9.336, 3.365, 3.694], [3.193, 9.957, 10.834], [4.818, 3.806, 7.81], [6.618, 2.268, 11.778], [6.333, 13.675, 10.151], [0.209, 6.888, 6.502], [12.577, 1.197, 7.215], [3.791, 10.482, 3.909], [14.252, 8.051, 11.321], [7.163, 4.695, 0.597], [12.169, 1.073, 3.393], [1.945, 2.099, 6.084], [13.594, 3.77, 13.645], [10.102, 6.421, 12.732], [0.28, 12.235, 5.099], [7.745, 11.919, 4.549], [9.777, 1.116, 14.409], [12.005, 5.489, 3.428], [10.743, 3.046, 10.507], [10.82, 9.908, 11.145], [2.336, 4.308, 1.391], [8.653, 11.439, 0.071], [0.396, 7.72, 2.224]], "Se": [[12.155, 12.342, 4.438], [7.507, 1.453, 9.453], [3.437, 7.904, 3.878], [0.694, 9.935, 12.916], [2.258, 3.631, 8.28], [12.236, 7.67, 1.954], [0.947, 6.17, 0.099], [12.684, 13.699, 9.428], [3.684, 1.398, 2.406], [13.483, 13.583, 0.663], [9.892, 1.0, 4.678], [0.902, 0.043, 3.946], [9.896, 9.962, 7.007], [0.587, 0.231, 7.344], [5.343, 4.778, 2.452], [6.265, 4.992, 11.147], [13.846, 9.176, 5.471], [5.361, 9.931, 9.232], [10.914, 6.624, 5.528], [7.557, 3.662, 5.577], [13.186, 3.222, 8.735], [6.128, 9.985, 5.472], [12.907, 1.473, 12.447], [9.107, 3.223, 12.685], [2.879, 12.549, 13.027], [13.095, 2.865, 5.078], [8.799, 6.064, 2.056], [11.559, 8.535, 13.232], [7.348, 7.088, 7.542], [6.796, 10.129, 12.641], [4.67, 9.962, 1.39], [7.57, 13.356, 6.713], [5.822, 13.122, 3.291], [2.004, 7.864, 9.807], [4.14, 7.516, 13.476], [1.751, 11.701, 9.529], [9.003, 12.267, 9.767], [4.106, 4.917, 5.543], [8.712, 9.764, 2.056], [4.243, 1.043, 10.668], [12.873, 9.388, 9.607], [0.62, 2.423, 0.942], [9.125, 4.034, 8.705], [7.281, 13.928, 12.569], [11.678, 11.986, 12.565], [2.509, 10.317, 6.592], [8.696, 7.502, 10.82], [4.084, 0.617, 6.377], [11.866, 5.337, 11.126], [0.844, 4.066, 11.663], [0.975, 11.024, 2.793], [4.084, 3.654, 13.84], [9.912, 13.195, 1.857], [11.365, 2.693, 1.35]]}}, "structure_relaxed_by_dft": {"cubic_cell_side_angstrom": 14.492, "positions_angstrom": {"Sb": [[6.289, 8.598, 1.847], [2.749, 0.92, 12.877], [6.948, 7.824, 13.635], [0.021, 1.684, 10.449], [1.495, 12.768, 1.958], [5.398, 6.521, 8.944], [10.645, 13.841, 11.194], [0.185, 12.046, 11.468], [12.06, 11.699, 2.31], [5.081, 0.385, 0.179], [3.152, 7.404, 6.434], [3.752, 5.575, 12.056], [10.052, 12.488, 7.558], [6.685, 6.032, 4.345], [5.575, 1.107, 4.161], [4.941, 11.491, 7.403], [5.129, 12.002, 13.957], [7.625, 2.131, 1.726], [11.521, 9.109, 5.188], [0.473, 5.52, 3.842], [9.808, 6.519, 8.677], [9.42, 3.392, 3.657], [3.368, 10.133, 10.935], [4.917, 3.926, 7.652], [6.441, 2.189, 11.628], [6.337, 13.688, 10.006], [0.294, 6.641, 6.487], [12.59, 1.365, 6.974], [3.544, 10.569, 4.194], [14.471, 8.106, 11.281], [7.194, 4.798, 0.685], [11.975, 0.788, 3.236], [2.012, 2.129, 6.116], [13.75, 3.64, 13.608], [10.316, 6.389, 12.811], [0.24, 12.373, 5.601], [7.822, 11.991, 4.572], [9.747, 1.294, 14.386], [12.113, 5.595, 3.318], [10.719, 3.005, 10.506], [10.953, 9.942, 11.252], [2.422, 4.072, 1.314], [7.95, 11.898, 0.07], [0.597, 7.732, 1.956]], "Se": [[12.183, 12.597, 4.86], [7.515, 1.429, 9.353], [3.424, 7.989, 3.892], [0.892, 9.902, 12.923], [2.395, 3.606, 8.319], [12.466, 7.801, 1.944], [1.156, 5.999, 14.447], [12.548, 13.718, 9.47], [3.663, 1.185, 2.322], [13.642, 13.198, 0.927], [9.875, 1.079, 4.814], [1.12, 14.246, 4.071], [9.957, 9.867, 7.212], [0.55, 0.318, 7.387], [5.261, 5.084, 2.376], [6.148, 5.019, 11.034], [13.946, 9.09, 6.187], [5.589, 10.052, 9.412], [11.019, 6.576, 5.525], [7.532, 3.836, 5.417], [13.176, 3.24, 8.734], [6.133, 10.081, 5.472], [12.875, 1.379, 12.472], [9.062, 3.27, 12.694], [2.025, 12.974, 13.265], [13.26, 2.803, 4.943], [8.668, 6.229, 2.363], [11.869, 8.475, 13.201], [7.531, 7.18, 7.567], [7.913, 10.087, 12.695], [4.285, 10.264, 1.266], [7.601, 13.317, 6.855], [5.94, 13.166, 3.251], [2.207, 8.051, 9.788], [4.377, 7.813, 13.247], [2.065, 11.992, 9.629], [8.964, 12.178, 9.912], [4.055, 4.993, 5.433], [8.275, 10.234, 2.08], [4.202, 0.957, 10.576], [13.229, 9.861, 9.804], [0.767, 2.157, 0.706], [9.127, 4.036, 8.712], [7.188, 14.048, 12.468], [11.465, 11.976, 12.83], [2.655, 10.29, 6.718], [8.797, 7.359, 10.93], [4.123, 0.601, 6.36], [11.954, 5.253, 11.126], [0.873, 3.926, 11.576], [0.733, 10.707, 3.454], [4.309, 3.768, 13.872], [10.178, 13.412, 2.023], [11.467, 2.674, 1.322]]}}, "run_times": ["melt and quench on a learned NEP in LAMMPS, and an anneal on PET-MAD-S 1.6, 6 runs (98 to 102 atoms): 977 to 1,271 s each on 4 vCPUs (AMD EPYC).", "r²SCAN+rVV10 relaxation in VASP, 6 runs (98 to 102 atoms): 710 to 2,126 s each on 16 vCPUs (AMD EPYC, Intel Xeon).", "r²SCAN response to a field in VASP, 4 runs (98 to 102 atoms): 1,260 to 3,046 s each on 16 vCPUs (AMD EPYC, Intel Xeon).", "r²SCAN+rVV10 force constants in VASP, 4 runs (98 to 102 atoms): 444 to 762 s each on 16 vCPUs (AMD EPYC, Intel Xeon).", "r²SCAN+rVV10 elastic constants in VASP, 6 runs (98 to 102 atoms): 619 to 2,160 s each on 16 vCPUs (AMD EPYC, Intel Xeon).", "HSE06 levels in VASP, 4 runs (98 to 102 atoms): 170 to 281 s each on 16 vCPUs (AMD EPYC).", "r²SCAN optical spectrum in VASP, 4 runs (98 to 102 atoms): 581 to 707 s each on 16 vCPUs (AMD EPYC)."]}